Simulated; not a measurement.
{"formula": "Ge", "crystal": "Ge", "space_group": "Fd-3m", "property": "how much a point defect lowers the lattice thermal conductivity", "of": {"defect": "Cd on Ge's site", "site": "8a (0.125, 0.125, 0.125)", "charge": -2, "unpaired_electrons": 0, "guest's_distance_from_that_site_in_r²SCAN_Å": 0.0, "masses_amu": {"Cd": 112.4, "Ge": 72.6}, "1e20_per_cm3_as_percent_of_the_atoms": 0.23}, "series": ["Defects on Ge's site in Ge, at a charge of −2, as scatterers of heat", "Cd on Ge's site in Ge, at each charge, as a scatterer of heat", "Cd on Ge's site in different crystals, at a charge of −2, as a scatterer of heat"], "method": {"programs": "VASP 6.6.1 for the forces, phono3py 4.13 for three-phonon scattering and the Boltzmann equation, FourPhonon 1.3 for four-phonon scattering, and our own scripts for the sum over the three lowest branches, isotope scattering (by Tamura's formula), relaxations, force constants and T-matrix", "steps": ["The defect's spin and starting structure were taken from a separate search of ours in VASP, among several structures.", "It was relaxed in r²SCAN in supercells of 64 and 216 sites, and from r²SCAN's structure in HSE06 and in PBEsol in 64, each at that method's own lattice constants, in a uniform background charge. Since one k-point can distort a defect in the small supercell, r²SCAN relaxed it there with 4 symmetric ones, and the force that one alone then leaves was taken out of the other two methods' relaxations. Its distances and stretching constants are given for the large supercell in r²SCAN, and for the small one in the other two.", "In each of those, force constants were calculated for the guest and its first neighbours, and for any far-moved or spin-bearing atoms and their neighbours, by moves of ±0.02 Å, with symmetry used for equivalent atoms. In r²SCAN's small supercell that was done for the nearest 17 atoms, out to about the second neighbours, and every method takes the outer ones' part from there. HSE06 and PBEsol take the change from the small supercell to the large one from r²SCAN. Further out, to about 11 Å, the change in the force constants comes from the defect's strain and the pure crystal's third-order constants.", "Each phonon's rate of scattering is the T-matrix's, which holds to all orders for one defect in an endless crystal (after Mingo and others, 2010). It's averaged over the defect's orientations, multiplied by the concentration, and added to the phonon's other rates. A rate that is given for a frequency is a weighted mean over the phonons within about 12% of it, each scaled to it as the fourth power (or within about 20% and as the square, for the pure crystal's). So near a sharp resonance it can be far from the rate at that very frequency. Mass and bonds interfere, so their separate parts don't add up to the whole. A resonance here is a frequency at which one scattering channel's phase shift rises through an odd multiple of π/2, where that channel scatters as strongly as it can. It may be sharp or very broad, and is counted only if the shift goes on by at least 0.1π before it falls back. The shifts are found with the crystal's spectrum smoothed over about 0.2% of its highest frequency, so a resonance that needs a sharper feature of that spectrum, such as a flat band's edge, isn't counted. In 200 tests on coarser grids of frequencies and wavevectors, 96% gave the same result within 3%. In the others the lowest resonance moved by up to 60%, or was found on only one grid.", "The pure crystal was relaxed in each method, at 0 K and with no thermal expansion. HSE06's was relaxed in r²SCAN with the hybrid's change in the forces and stress added, as found in a supercell of 64 atoms.", "Its harmonic force constants come from moving each atom by ±0.02 Å, in r²SCAN in a supercell of 216 atoms. HSE06's and PBEsol's are those, plus the method's own difference from r²SCAN in 64 atoms. Each supercell has one k-point, away from Γ, and a cutoff of 420 eV. The host's Ge has its d shell in the PAW core.", "Its third- and fourth-order constants were fitted to the forces in small, randomly shaken supercells, in r²SCAN and in PBEsol. HSE06 has no fit of its own. It takes r²SCAN's, with the third order multiplied by 1.01, the ratio of the two methods' cubic forces in one shaken supercell.", "The conductivity is the lattice's alone, with three-phonon, four-phonon and natural isotope scattering, and is a mean over directions unless one is named. Relaxation times were summed over a mesh of 29,791 wavevectors, except in the three lowest branches, which our own script summed over 6,000 distinct ones that crowd towards Γ. There the three- and four-phonon rates are interpolated, with the three-phonon ones near Γ calculated on meshes two and four times as fine. For longer waves than were calculated, both are taken to fall as the square of the frequency. What the full solution of the Boltzmann equation adds to the relaxation times' result was taken from a mesh of 9,261 wavevectors, and the tunnelling between branches was added."], "known_error": "This method missed our pass mark against measurements at 300 K. For 11 impurities that give few free carriers, r²SCAN's added thermal resistivity is typically off by a factor of 1.6, either way, where the mark was 1.5. The worst three are off by 2.5 to 3, and the conductivity itself typically by 22%. Of 21 pairs of their samples that differ clearly, 15 are in the right order. A twelfth impurity gave no result. It's much worse for dopants that give free carriers. For five in Si, 3C-SiC and GaN, the measured added resistivity is typically four times r²SCAN's, and can be far more, probably because the carriers' own scattering is left out. So these values aren't those of a crystal with that many free carriers. The change in the force constants is cut off beyond the nearest atoms, in every method alike. Against r²SCAN's own forces for a frozen sound wave, on ten dopants, that put the bonds' part of the scattering off by about 10% in the middle of the acoustic band, and by a typical factor of 1.5 (2.7 at worst) at the lowest frequencies tested, either way. Against published calculations of 12 defects, r²SCAN's added resistivity is within 40% for nine. For three shallow dopants it's about two to four times smaller than theirs, which we haven't explained."}, "results": {"r²SCAN": {"mean_conductivity_at_300_K_without_free_carriers_W_per_m_K": {"pure": 57.9, "1e17 per cm³": 57.8, "1e18 per cm³": 56.8, "1e19 per cm³": 50.7, "1e20 per cm³": 34.1, "1e21 per cm³": 14.7}, "defects_per_cm3_that_lower_it_by": {"a tenth": 7.3e+18, "half": 1.8e+20}, "with_1e20_defects_per_cm3": {"fall_at_300_K_percent": 41, "added_thermal_resistivity_at_300_K_m_K_per_kW": 12, "conductivity_at_300_K_with_part_of_the_scattering_W_per_m_K": {"the change of mass alone": 52.3, "the change of the bonds alone": 37.0}, "other_conductivities_W_per_m_K": {"at 200 K": {"pure": 90.7, "with_defects": 47.6}, "at 400 K": {"pure": 42.4, "with_defects": 26.9}, "at 600 K": {"pure": 27.0, "with_defects": 19.0}, "with boundaries that limit free paths to 20 nm, at 300 K": {"pure": 8.64, "with_defects": 6.57}, "with boundaries that limit free paths to 100 nm, at 300 K": {"pure": 19.9, "with_defects": 12.3}, "with boundaries that limit free paths to 1000 nm, at 300 K": {"pure": 37.5, "with_defects": 20.3}}, "below_which_half_of_the_heat_is_carried_by_relaxation_times_at_300_K": {"frequency_THz": {"pure": 1.7}, "free_path_nm": {"pure": 270}}, "mean_scattering_rates_of_phonons_at_300_K_per_ns": {"0.5 THz": {"by_the_defects": 0.055, "by_their_mass_alone": 0.0034, "by_their_bonds_alone": 0.05, "in_the_pure_crystal": 0.72}, "1 THz": {"by_the_defects": 1.2, "by_their_mass_alone": 0.066, "by_their_bonds_alone": 0.98, "in_the_pure_crystal": 3.2}, "1.5 THz": {"by_the_defects": 43, "by_their_mass_alone": 0.56, "by_their_bonds_alone": 12, "in_the_pure_crystal": 8.7}, "2 THz": {"by_the_defects": 110, "by_their_mass_alone": 5.7, "by_their_bonds_alone": 130, "in_the_pure_crystal": 21}, "3 THz": {"by_the_defects": 62, "by_their_mass_alone": 6.5, "by_their_bonds_alone": 56, "in_the_pure_crystal": 58}, "4 THz": {"by_the_defects": 9.7, "by_their_mass_alone": 2.3, "by_their_bonds_alone": 8.0, "in_the_pure_crystal": 55}}}, "lowest_resonance": {"frequency_THz": 1.7}, "the_guest's_neighbours": [{"to": "4 Ge", "distance_Å": 2.52, "stretching_constant_eV_per_Å2": 6.7}], "Ge's_neighbours_in_the_pure_crystal": [{"to": "4 Ge", "distance_Å": 2.46, "stretching_constant_eV_per_Å2": 6.8}], "principal_stiffnesses_against_moving_that_atom_alone_eV_per_Å2": {"Cd": [8.9, 8.9, 8.9], "Ge in the pure crystal": [11.7, 11.7, 11.7]}}, "HSE06": {"mean_conductivity_at_300_K_without_free_carriers_W_per_m_K": {"pure": 63.6, "1e17 per cm³": 63.5, "1e18 per cm³": 62.4, "1e19 per cm³": 55.5, "1e20 per cm³": 37.1, "1e21 per cm³": 15.8}, "defects_per_cm3_that_lower_it_by": {"a tenth": 7e+18, "half": 1.7e+20}, "with_1e20_defects_per_cm3": {"fall_at_300_K_percent": 42, "added_thermal_resistivity_at_300_K_m_K_per_kW": 11, "conductivity_at_300_K_with_part_of_the_scattering_W_per_m_K": {"the change of mass alone": 57.2, "the change of the bonds alone": 40.4}, "other_conductivities_W_per_m_K": {"at 200 K": {"pure": 99.6, "with_defects": 51.7}, "at 400 K": {"pure": 46.5, "with_defects": 29.2}, "at 600 K": {"pure": 29.7, "with_defects": 20.7}, "with boundaries that limit free paths to 20 nm, at 300 K": {"pure": 8.86, "with_defects": 6.67}, "with boundaries that limit free paths to 100 nm, at 300 K": {"pure": 20.7, "with_defects": 12.6}, "with boundaries that limit free paths to 1000 nm, at 300 K": {"pure": 39.8, "with_defects": 21.2}}, "below_which_half_of_the_heat_is_carried_by_relaxation_times_at_300_K": {"frequency_THz": {"pure": 1.7}, "free_path_nm": {"pure": 320}}, "mean_scattering_rates_of_phonons_at_300_K_per_ns": {"0.5 THz": {"by_the_defects": 0.053, "by_their_mass_alone": 0.0032, "by_their_bonds_alone": 0.048, "in_the_pure_crystal": 0.64}, "1 THz": {"by_the_defects": 1.1, "by_their_mass_alone": 0.063, "by_their_bonds_alone": 0.92, "in_the_pure_crystal": 2.8}, "1.5 THz": {"by_the_defects": 32, "by_their_mass_alone": 0.52, "by_their_bonds_alone": 10, "in_the_pure_crystal": 8.0}, "2 THz": {"by_the_defects": 120, "by_their_mass_alone": 5.4, "by_their_bonds_alone": 140, "in_the_pure_crystal": 18}, "3 THz": {"by_the_defects": 64, "by_their_mass_alone": 6.6, "by_their_bonds_alone": 59, "in_the_pure_crystal": 58}, "4 THz": {"by_the_defects": 14, "by_their_mass_alone": 2.8, "by_their_bonds_alone": 12, "in_the_pure_crystal": 53}}}, "lowest_resonance": {"frequency_THz": 1.7}, "the_guest's_neighbours": [{"to": "4 Ge", "distance_Å": 2.51, "stretching_constant_eV_per_Å2": 7.1}], "Ge's_neighbours_in_the_pure_crystal": [{"to": "4 Ge", "distance_Å": 2.46, "stretching_constant_eV_per_Å2": 7.2}], "principal_stiffnesses_against_moving_that_atom_alone_eV_per_Å2": {"Cd": [9.1, 9.1, 9.1], "Ge in the pure crystal": [12.1, 12.1, 12.1]}}, "PBEsol": {"mean_conductivity_at_300_K_without_free_carriers_W_per_m_K": {"pure": 48.4, "1e17 per cm³": 48.3, "1e18 per cm³": 47.5, "1e19 per cm³": 42.5, "1e20 per cm³": 28.9, "1e21 per cm³": 12.8}, "defects_per_cm3_that_lower_it_by": {"a tenth": 7.5e+18, "half": 1.9e+20}, "with_1e20_defects_per_cm3": {"fall_at_300_K_percent": 40, "added_thermal_resistivity_at_300_K_m_K_per_kW": 14, "conductivity_at_300_K_with_part_of_the_scattering_W_per_m_K": {"the change of mass alone": 44.2, "the change of the bonds alone": 30.9}, "other_conductivities_W_per_m_K": {"at 200 K": {"pure": 77.1, "with_defects": 40.6}, "at 400 K": {"pure": 35.0, "with_defects": 22.6}, "at 600 K": {"pure": 21.8, "with_defects": 15.5}, "with boundaries that limit free paths to 20 nm, at 300 K": {"pure": 7.3, "with_defects": 5.63}, "with boundaries that limit free paths to 100 nm, at 300 K": {"pure": 16.0, "with_defects": 10.2}, "with boundaries that limit free paths to 1000 nm, at 300 K": {"pure": 30.3, "with_defects": 16.7}}, "below_which_half_of_the_heat_is_carried_by_relaxation_times_at_300_K": {"frequency_THz": {"pure": 1.4}, "free_path_nm": {"pure": 370}}, "mean_scattering_rates_of_phonons_at_300_K_per_ns": {"0.5 THz": {"by_the_defects": 0.088, "by_their_mass_alone": 0.0044, "by_their_bonds_alone": 0.081, "in_the_pure_crystal": 0.77}, "1 THz": {"by_the_defects": 2.4, "by_their_mass_alone": 0.092, "by_their_bonds_alone": 1.8, "in_the_pure_crystal": 3.5}, "1.5 THz": {"by_the_defects": 150, "by_their_mass_alone": 1.1, "by_their_bonds_alone": 79, "in_the_pure_crystal": 12}, "2 THz": {"by_the_defects": 97, "by_their_mass_alone": 8.5, "by_their_bonds_alone": 100, "in_the_pure_crystal": 34}, "3 THz": {"by_the_defects": 59, "by_their_mass_alone": 6.0, "by_their_bonds_alone": 56, "in_the_pure_crystal": 80}, "4 THz": {"by_the_defects": 5.7, "by_their_mass_alone": 2.2, "by_their_bonds_alone": 2.8, "in_the_pure_crystal": 99}}}, "lowest_resonance": {"frequency_THz": 1.5}, "the_guest's_neighbours": [{"to": "4 Ge", "distance_Å": 2.5, "stretching_constant_eV_per_Å2": 6.9}], "Ge's_neighbours_in_the_pure_crystal": [{"to": "4 Ge", "distance_Å": 2.47, "stretching_constant_eV_per_Å2": 6.6}], "principal_stiffnesses_against_moving_that_atom_alone_eV_per_Å2": {"Cd": [8.7, 8.7, 8.7], "Ge in the pure crystal": [10.9, 10.9, 10.9]}}}, "agreement": "At 300 K, 1e20 of these defects per cm³ lower the mean conductivity by 41% in r²SCAN, 42% in HSE06 and 40% in PBEsol. So the methods roughly agree on the added resistivity, whose largest value is 1.25 times the smallest. Beside that of the Ge that it replaces, the guest's mean stiffness is 24% lower in r²SCAN, 25% lower in HSE06 and 21% lower in PBEsol. In every method the change of the bonds alone scatters more than that of mass. The lowest resonance is at 1.7 THz in r²SCAN, 1.7 THz in HSE06 and 1.5 THz in PBEsol.", "structure": {"host": {"cell_in_Å": {"r²SCAN": {"a": 5.68}, "HSE06": {"a": 5.675}, "PBEsol": {"a": 5.701}}, "sites_in_r²SCAN": [["Ge", "8a", 0.125, 0.125, 0.125]], "origin_choice": 2, "starting_structure": "a measured one from the Crystallography Open Database"}, "the_guest's_place_in_r²SCAN_as_fractions_of_the_cell": [0.125, 0.125, 0.125], "nearby_atoms_in_r²SCAN_in_Å_from_the_guest_with_x_along_a_and_y_in_the_plane_of_a_and_b": [["Cd", 0.0, 0.0, 0.0], ["Ge", 1.45, -1.45, 1.45], ["Ge", 1.45, 1.45, -1.45], ["Ge", -1.45, -1.45, -1.45], ["Ge", -1.45, 1.45, 1.45], ["Ge", -0.04, 2.85, 2.85], ["Ge", -0.04, -2.85, -2.85], ["Ge", -2.85, -2.85, -0.04], ["Ge", -2.85, 0.04, 2.85], ["Ge", 2.85, 2.85, -0.04], ["Ge", 2.85, 0.04, -2.85], ["Ge", 0.04, 2.85, -2.85], ["Ge", -2.85, -0.04, -2.85], ["Ge", -2.85, 2.85, 0.04], ["Ge", 0.04, -2.85, 2.85], ["Ge", 2.85, -2.85, 0.04], ["Ge", 2.85, -0.04, 2.85]]}, "notes": {"on all the methods": ["These values are for this defect alone, spread at random, with no clusters or precipitates. The higher concentrations may be far more than the crystal can dissolve.", "A charged defect comes with free carriers or with other defects that balance its charge, and their own scattering is left out, as is any heat that carriers conduct. For a shallow dopant, the free carriers can scatter more than the dopant does.", "Spin–orbit coupling is left out.", "In r²SCAN, the added resistivity at 1e20 per cm³ changes by 2.1% without the finest mesh of wavevectors, by relaxation times, and by 0.83% if the second neighbours' own force constants come from the strain alone.", "The pure crystal's band gap closes, or nearly so, at Γ in PBEsol. The supercells' k-points avoid Γ, and have a gap.", "The pure crystal's own force constants and scattering rates were calculated once beforehand, in 178 core-hours, which the runs below leave out.", "VASP prints its BRMIX warning once in a charged cell's first, rough run, since that starts from neutral atoms' density. That one is harmless."], "on r²SCAN": ["Left free, it lost some of the symmetry of r²SCAN's structure in the small supercell, but gained only 2 meV by that. The single k-point lacks that symmetry too and is the likely cause, so it was relaxed again with the symmetry held, and that is the structure used."], "on PBEsol": ["Its highest filled level lies only 0.25 eV below the lowest empty one of that spin. The force constants are sensitive to that gap, and phonons may also scatter by exciting the electrons, which is left out."]}, "run_times": ["r²SCAN relaxation in VASP, 3 runs (64 to 216 atoms): 274 to 1,170 s each on 32 vCPUs (AMD EPYC).", "r²SCAN relaxation in VASP (64 atoms): 68 s on 16 vCPUs (AMD EPYC).", "r²SCAN force constants in VASP (64 atoms): 554 s on 16 vCPUs (Intel Xeon).", "the change in the force constants, and the supercell's stability, 4 runs: 1 to 2 s each on 4 vCPUs (AMD EPYC, Intel Xeon).", "r²SCAN force constants in VASP, 2 runs (216 atoms): 1,292 to 1,766 s each on 32 vCPUs (AMD EPYC).", "the T-matrix, and the Boltzmann equation in phono3py, 3 runs: 247 to 351 s each on 16 vCPUs (AMD EPYC, Intel Xeon).", "the scattering's phase shifts, for any resonances, 3 runs: 67 to 111 s each on 16 vCPUs (AMD EPYC, Intel Xeon).", "HSE06 relaxation in VASP (64 atoms): 288 s on 16 vCPUs (AMD EPYC).", "HSE06 force constants in VASP (64 atoms): 1,327 s on 16 vCPUs (AMD EPYC).", "PBEsol relaxation in VASP (64 atoms): 67 s on 16 vCPUs (Intel Xeon).", "PBEsol force constants in VASP (64 atoms): 142 s on 16 vCPUs (Intel Xeon)."]}